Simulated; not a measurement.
{"formula": "Ca2(CN2)F2", "space_group": "P-3m1", "property": "effective masses", "method": {"name": "r²SCAN without spin–orbit coupling or phonons, as the bare bands' conductivity masses, averaged over each edge's carriers at 300 K", "program": "The DFT code and BoltzTraP2 26.3.1", "known_error": "We have no test on bands as narrow as its holes', whose masses depend strongly on the functional, and whose real carriers often hop as small polarons, while in our tests the electrons' masses of 12 semiconductors were 8% off HSE06's."}, "notes": ["A carrier's mass is the harmonic mean over directions.", "The distance to the next band is the least at one k-point, among the states within 0.1 eV of the edge.", "Values are capped at 50 mₑ. A heavier mass is only rough, and the interpolation's noise can make it far too light.", "The remaining notes are on the crystal's structure and ground state.", "The gap in r²SCAN is typically 20 to 30% too narrow, by our tests."], "structure": {"cell": {"a": 3.751, "c": 8.11}, "sites": [["Ca", "2d", "1/3", "2/3", 0.3005], ["C", "1a", 0, 0, 0], ["N", "2c", 0, 0, 0.1514], ["F", "2d", "1/3", "2/3", 0.5953]], "relaxed_in": "r²SCAN", "starting_structure": "a calculated one, made by putting other elements into a structure from the Materials Project or the Crystallography Open Database and relaxing it with the learned potential PET-OMat"}, "values": {"electron_mass_mₑ": 0.67, "electron_masses_by_direction_mₑ": {"in the ab plane": 0.53, "along c": 1.4}, "electron_density_of_states_mass_mₑ": 0.7, "effective_density_of_conduction_states_at_300_K_per_cm3": 1.5e+19, "conduction_bottom_at": "Γ", "distance_to_the_next_conduction_band_eV": 1.35, "hole_mass_mₑ": 6.6, "hole_masses_by_direction_mₑ": {"in the ab plane": 4.5, "along c": "over 50"}, "hole_density_of_states_mass_mₑ": 13, "effective_density_of_valence_states_at_300_K_per_cm3": 1.2e+21, "valence_top_at": "Γ", "distance_to_the_next_valence_band_eV": 0.0}, "ground_state": {"method": "r²SCAN", "program": "dft", "energy_above_hull_meV_per_atom": 11, "magnetic_order": "none"}, "notes_on_the_results": {"notes": ["Holes, whose edge lies at Γ: 4.51 mₑ in the ab plane and 120 along c, with a harmonic mean of 6.64. Their density-of-states mass, with all bands and valleys, is 12.9 mₑ. Two bands meet at the edge."]}, "run_times": {"this_property": ["r²SCAN single point with band energies, 6 runs (7 atoms, 108 k-points): from 4 s (bands at 1 k-point) to 10 s (bands at 94 k-points) on 4 vCPUs (AMD EPYC), summing to 48 s.", "BoltzTraP2, band interpolation and Boltzmann transport (7 atoms, 3 bands, 237 irreducible k-points): 6 s on 4 vCPUs (AMD EPYC).", "Together these used 3.6 vCPU-minutes."]}}